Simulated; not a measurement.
{"formula": "CuZn", "space_group": "Pm-3m", "property": "relaxed structure and ground state", "method": {"name": "PBE", "program": "dft", "in_general": "The crystal is relaxed with density functional theory in a plane-wave PAW code, using PBE, a GGA functional, with spin. DFT starts from a learned potential's guess (PET-MAD or PET-OMat) where that lies near the starting structure, and from the starting structure too where the guess goes far. A few collinear magnetic orders are tried wherever a moment survives, and the relaxation keeps the starting symmetry unless such an order lowers it. All this is at 0 K, for perfectly ordered crystals, without zero-point energy, spin–orbit coupling, a Hubbard U or long-range dispersion forces."}, "values": {"volume_Å3_per_atom": 13.02, "density_g_per_cm3": 8.22, "formation_energy_eV_per_atom": -0.09, "band_gap_eV": 0.0, "magnetic_order": "none"}, "structure": {"cell": {"a": 2.964}, "sites": [["Cu", "1a", 0, 0, 0], ["Zn", "1b", 0.5, 0.5, 0.5]], "relaxed_in": "PBE", "starting_structure": "a measured one from the Crystallography Open Database", "before_relaxation": {"space_group": "Pm-3m", "cell": {"a": 2.945}, "sites": [["Cu", "1a", 0, 0, 0], ["Zn", "1b", 0.5, 0.5, 0.5]]}}, "measured": ["Measured at an unlisted temperature: a = 2.945 Å (Wyckoff, Crystal Structures, volume 1, 1963; COD 9008814). The relaxed volume is 1.9% larger."], "notes_on_the_results": {"notes": ["Relaxed CuZn: space group Pm-3m, 2 atoms in the primitive cell, 13.02 Å³ per atom, 8.22 g/cm³", "Neighbours: Cu has 8 Zn at 2.57 Å and 6 Cu at 2.96 Å. Zn has 8 Cu at 2.57 Å and 6 Zn at 2.96 Å.", "Formation energy: −0.090 eV per atom, from fcc Cu (space group Fm-3m) and hcp Zn (space group P6_3/mmc).", "Magnetism: no moments. No lower state came from starting with parallel spins.", "Band gap (PBE): none, so it is a metal. The density of states at the Fermi level, averaged over about 0.1 eV, is 0.25 per eV per atom."]}, "run_times": {"this_calculation": ["PBE single point, 4 runs (2 atoms): from 1 s (2,048 k-points, light settings) to 4 s (2,048 k-points, spin-polarised, light settings) on 4 vCPUs, summing to 10 s.", "PBE relaxation, 2 runs (2 atoms): 12 s (3,456 k-points, 5 steps) and 17 s (8,788 k-points, 4 steps) on 4 vCPUs (Intel Xeon).", "PBE single point with band energies (2 atoms, 13×13×13 k-mesh, bands at 288 k-points): 4 s on 4 vCPUs (Intel Xeon).", "Together these used 2.9 vCPU-minutes."]}}